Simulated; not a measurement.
{"formula": "KGd(CO3)F2", "space_group": "Fddd", "property": "lattice thermal conductivity", "of": {"temperature_K": 600}, "method": {"name": "the phonons' Boltzmann equation by relaxation times, with three-phonon and isotope scattering but none by spins, and wave-like tunnelling between branches, on forces from r²SCAN", "program": "The DFT code and phono3py 4.13, with our own scripts for the force constants", "known_error": "In our tests near 300 K, some in PBEsol, crystals that were too anharmonic for this method or had imaginary modes came out at 0.3 to 4 times the measured value."}, "notes": ["The forces are those of the ferromagnetic state that was calculated, at 0 K. Heat that the spins carry is left out, and so is their scattering of phonons. That scattering would lower the lattice's part, above all where the spins are disordered. In our test at 300 K, MnF₂, MnO and MnTe, and NiO and Fe₂O₃ with a U, came out at 0.7 to 1.4 times their measured conductivities, but Cr₂O₃ at 3.4 times.", "Wavevectors q are in the reciprocal axes of the conventional cell.", "The remaining notes are on the crystal's structure and ground state.", "The gap in r²SCAN is typically 20 to 30% too narrow, by our tests.", "r²SCAN can choose the wrong magnetic order, or give one to a crystal that really has none."], "caution": "Some of these results are doubtful; see the notes after them.", "structure": {"origin_choice": 2, "cell": {"a": 6.992, "b": 11.133, "c": 21.879}, "sites": [["K", "16g", 0.125, 0.125, 0.0428], ["Gd", "16f", 0.125, 0.4423, 0.125], ["C", "16g", 0.125, 0.125, 0.503], ["O", "16g", 0.125, 0.125, 0.5625], ["O", "32h", 0.035, 0.3755, 0.0255], ["F", "32h", 0.0605, 0.0197, 0.8909]], "relaxed_in": "r²SCAN", "starting_structure": "a measured one from the Crystallography Open Database"}, "values": {"conductivity_W_per_m_K": null}, "ground_state": {"method": "r²SCAN", "program": "dft", "energy_above_hull_meV_per_atom": 0, "magnetic_order": "ferromagnetic", "kind_of_order_is_decided_in_this_method": false}, "notes_on_the_results": {"notes": ["The conductivity isn't settled, since the fitted force constants give imaginary phonons, among them one of 16i cm⁻¹ at q = (0, 1/3, 0) (in the Brillouin zone of Fddd), with 37% of its kinetic energy on Gd, 37% on F, 13% on O and 11% on K, so the crystal may be unstable at 0 K in this method, though the error from the fit or the k-points can be as large in a soft mode.", "With the imaginary modes simply left out, phono3py gives 0.75 W/(m K) at 600 K, as a mean over directions, with principal values from 0.57 to 0.94. That is by relaxation times and tunnelling, and without four-phonon scattering. It may be far off, and counts as no value. In our test in DFT, five real crystals with modes of up to 110i cm⁻¹ came out at 0.3 to 1.9 times their measured conductivities.", "Its harmonic spectrum, by frozen waves, leaves it unsettled whether any mode is imaginary. The lowest came out at 5i cm⁻¹ at q = (0, 2/5, 0).", "The remaining notes are on the crystal's structure and ground state.", "The magnetic order is undecided, since the lowest states are too close to rank with confidence.", "The gap depends on the order: in r²SCAN and on the same k-points, another state, with opposed spins and no net moment, has a gap that is 0.11 eV wider."]}, "run_times": {"this_property": ["Drawing of randomly displaced supercells: 3 s on 4 vCPUs (AMD EPYC).", "r²SCAN single point, 50 runs (spin-polarised): from 18 s (96 atoms, 2 k-points) to 2.5 min (160 atoms, 6 k-points) on 16 vCPUs (AMD EPYC), summing to 42 min.", "PBEsol single point (32 atoms, 24 k-points, spin-polarised): 27 s on 4 vCPUs (AMD EPYC).", "PBEsol single point (32 atoms, 96 k-points, spin-polarised): 26 s on 16 vCPUs (AMD EPYC).", "PBEsol relaxation (32 atoms, 24 k-points, spin-polarised, 6 steps): 16 s on 16 vCPUs (AMD EPYC).", "PBEsol single point with band energies, 2 runs (32 atoms, 96 k-points, spin-polarised): 23 s (bands at 19 k-points) and 31 s (bands at 55 k-points) on 16 vCPUs (AMD EPYC).", "PBEsol DFPT permittivity and Born charges with their ground state (32 atoms, 24 k-points, further k-points of its own for the field's response, spin-polarised): 47 s on 16 vCPUs (AMD EPYC).", "phono3py, harmonic phonons, after a fit of force constants to given forces (32 atoms, 180 q-points): 2.7 min on 16 vCPUs (AMD EPYC).", "phono3py, phonon Boltzmann transport by relaxation times with three-phonon scattering, after a fit of force constants to given forces (32 atoms, 180 q-points): 7.0 min on 16 vCPUs (AMD EPYC).", "Together these used 15 vCPU-hours."]}}